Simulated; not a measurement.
{"formula": "MnIr4Ga3", "space_group": "Pmmm", "property": "magnetic ground state among collinear orders", "method": {"name": "r²SCAN", "program": "dft", "known_error": "On metals of V to Ni other than oxides and halides in our tests, it told rightly whether a magnet has a net moment or is an antiferromagnet in 82 of 96, made strong magnets' net moments 14% too large on average, and gave moments to 13 of 22 that have no magnetic order. Its competing phases and elements may have used one too. Put on one zero, their energies agreed within 0.13 meV per atom in nine of ten, but about one magnetic run in fifty ended in another state."}, "notes": ["The moments are spins alone, and a site's is that within a sphere whose radius is about 0.4 of its atom's shortest bond.", "A label such as Ir3 counts that element's sites, in the structure's order.", "The values with spin–orbit coupling rest on a further run, with no atom moved and the spins started along c. All the others leave it out.", "Plain r²SCAN's moments in the antiferromagnetic metals that we tested were about right where the measured ones are large, but 1 to 2 μB too high where those are about 2 μB or less. Plain r²SCAN also gives moments, small or large, to many metals that have no magnetic order."], "caution": "Some of these results are doubtful; see the notes after them.", "values": {"magnetic_order": "antiferromagnetic", "kind_of_order_is_decided_in_this_method": true, "net_moment_μB_per_formula_unit": 0.0, "site_moments_μB": {"Mn": [3.89, -3.89], "Ir3": [0.11, -0.11]}, "with_spin_orbit": {"sizes_of_spin_moments_μB": {"Mn": 3.88}}, "without_it_on_the_same_k_points": {"sizes_of_spin_moments_μB": {"Mn": 3.89}}, "list_of_orders": [{"order": "the ground state's order (spins opposed in none of the Mn–Mn pairs at 3.03 Å, all at 4.28 Å and half at 8.54 Å)", "energy_meV_per_magnetic_atom": -30}, {"order": "spins opposed in none of the Mn–Mn pairs at 3.03 Å, all at 4.28 Å and none at 8.54 Å", "energy_meV_per_magnetic_atom": -29}, {"order": "spins opposed in none of the Mn–Mn pairs at 3.03 Å, all at 4.28 Å and all at 8.54 Å", "energy_meV_per_magnetic_atom": -28}, {"order": "spins opposed in all of the Mn–Mn pairs at 3.03 Å, none at 4.28 Å and all at 8.54 Å", "energy_meV_per_magnetic_atom": -16.7}, {"order": "parallel spins", "energy_meV_per_magnetic_atom": 0}]}, "structure": {"cell": {"a": 3.027, "b": 4.285, "c": 8.553}, "sites": [["Mn", "1a", 0, 0, 0], ["Ir", "1f", 0.5, 0.5, 0], ["Ir", "1h", 0.5, 0.5, 0.5], ["Ir", "2s", 0.5, 0, 0.2573], ["Ga", "1c", 0, 0, 0.5], ["Ga", "2r", 0, 0.5, 0.2448]], "relaxed_in": "r²SCAN", "starting_structure": "a calculated one from the Alexandria database"}, "ground_state": {"method": "r²SCAN", "program": "dft", "energy_above_hull_meV_per_atom": 9}, "notes_on_the_results": {"notes": ["By their coarse meshes of k-points, the list's energies can be several meV off.", "The crystal lies 9 meV per atom above another structure of this formula, one built by analogy with a form of MnRu₄Ga₃, in space group I4/mmm.", "Spins are parallel out to 3.03 Å, and opposed in all of the Mn–Mn pairs at 4.29 Å and in all at 5.25 Å.", "This is the lowest state found from 11 collinear starts. The list's distances and energies, per Mn, are from rougher runs with fewer k-points, on the structure relaxed from parallel spins. With the two compared states relaxed and with the full k-points, this state lies 25 meV per Mn below parallel spins. The list leaves out further states, from −16.4 up."]}}